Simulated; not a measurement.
{"series": "recombinative desorption, as the cover of the other sites changes (reaction: CH₃* + H* → CH₄(g); crystal: Ge; face: (001)-2×1; at facing atoms of two dimer rows (Ge–CH₃ and Sn–H))", "what_changes": "the cover of the other sites", "about": "These values are gathered from the members' own records, and the series may have further members that aren't given here. A pair of members is compared in the methods that have both. The methods disagree on it if two put it in opposite orders, each by more than any stated margin, and it's otherwise too close to tell if one is within that margin. Signs are counted likewise. A percentage is null where the mean size is within the margin. Agreement between methods doesn't show that they're right.", "quantities": [{"quantity": "the barrier from the lowest earlier minimum on the surface to the saddle, in eV", "methods_and_checks": [{"for": ["H"], "about": "Plane-wave PAW DFT on slabs in the DFT code, with no zero-point terms. A learned potential proposed the structures, r²SCAN+rVV10 converged them, and any other method is a single point on those. This sort of step missed our check against measurements. Against 6 measured barriers to the desorption of H₂ from Si, Ge and diamond, and of HCl and HBr from Ge, with zero-point terms added and the lowest of our mechanisms for each, r²SCAN+rVV10 was off by 0.33 eV on average (15% of their mean size), and too high in 4. On the same structures the error was 0.34 eV (15%) in HSE06-D3(BJ), 0.43 eV (19%) in rev-vdW-DF2, 0.49 eV (21%) in RPBE. Of 8 differences over 0.3 eV between those cases, r²SCAN+rVV10 had the right sign in 8, and was off by 0.63 eV (39%) on average. Most of the references rest on desorption peaks with an assumed prefactor, and are uncertain by about 15%. The largest misses, on diamond, are each for one mechanism. RPBE has no dispersion term, so can put a state that dispersion binds, as it does a large adsorbed molecule, far too high. The methods' agreement is therefore also counted without it. A value “on a cluster” is a hybrid's on the slab, corrected to the named method on a cluster that is cut from it, and so isn't independent of that hybrid's."}, {"for": ["none"], "about": "Plane-wave PAW DFT on slabs in the DFT code, with no zero-point terms. A learned potential proposed the structures, r²SCAN+rVV10 converged them, and any other method is a single point on those. This sort of step missed our check against measurements. Against 6 measured barriers to the desorption of H₂ from Si, Ge and diamond, and of HCl and HBr from Ge, with zero-point terms added and the lowest of our mechanisms for each, r²SCAN+rVV10 was off by 0.33 eV on average (15% of their mean size), and too high in 4. On the same structures the error was 0.34 eV (15%) in HSE06-D3(BJ), 0.43 eV (19%) in rev-vdW-DF2, 0.49 eV (21%) in RPBE. Of 8 differences over 0.3 eV between those cases, r²SCAN+rVV10 had the right sign in 8, and was off by 0.63 eV (39%) on average. Most of the references rest on desorption peaks with an assumed prefactor, and are uncertain by about 15%. The largest misses, on diamond, are each for one mechanism. RPBE has no dispersion term, so can put a state that dispersion binds, as it does a large adsorbed molecule, far too high. The methods' agreement is therefore also counted without it."}], "members": [{"member": "H", "r²SCAN+rVV10": 2.01, "HSE06-D3(BJ)": 2.18, "rev-vdW-DF2": 1.76, "RPBE": 1.93, "ωB97M-V on a cluster": 2.69}, {"member": "none", "r²SCAN+rVV10": 1.8, "HSE06-D3(BJ)": 1.91, "rev-vdW-DF2": 1.58, "RPBE": 1.76}], "agreement": {"margin": 0.03, "all methods but RPBE and ωB97M-V on a cluster": {"on_each_member's_sign": {"agree": 2, "disagree": 0}, "on_each_pair's_order": {"agree": 1, "disagree": 0}}, "all methods": {"on_each_member's_sign": {"agree": 2, "disagree": 0}, "on_each_pair's_order": {"agree": 1, "disagree": 0}}, "HSE06-D3(BJ) against r²SCAN+rVV10": {"on_each_member's_sign": {"agree": 2, "disagree": 0}, "on_each_pair's_order": {"agree": 1, "disagree": 0}, "mean_difference": 0.14, "mean_absolute_difference_as_percent_of_the_mean_size": 7.3, "mean_absolute_difference_in_changes_between_members_as_percent_of_their_mean_size": 28.6}, "rev-vdW-DF2 against r²SCAN+rVV10": {"on_each_member's_sign": {"agree": 2, "disagree": 0}, "on_each_pair's_order": {"agree": 1, "disagree": 0}, "mean_difference": -0.235, "mean_absolute_difference_as_percent_of_the_mean_size": 12.3, "mean_absolute_difference_in_changes_between_members_as_percent_of_their_mean_size": 14.3}, "RPBE against r²SCAN+rVV10": {"on_each_member's_sign": {"agree": 2, "disagree": 0}, "on_each_pair's_order": {"agree": 1, "disagree": 0}, "mean_difference": -0.06, "mean_absolute_difference_as_percent_of_the_mean_size": 3.1, "mean_absolute_difference_in_changes_between_members_as_percent_of_their_mean_size": 19.0}}}, {"quantity": "the largest rise on the whole way from the reactants to the products, any desorption included, in eV", "methods_and_checks": [{"for": ["H"], "about": "Plane-wave PAW DFT on slabs in the DFT code, with no zero-point terms. A learned potential proposed the structures, r²SCAN+rVV10 converged them, and any other method is a single point on those. This sort of step missed our check against measurements. Against 6 measured barriers to the desorption of H₂ from Si, Ge and diamond, and of HCl and HBr from Ge, with zero-point terms added and the lowest of our mechanisms for each, r²SCAN+rVV10 was off by 0.33 eV on average (15% of their mean size), and too high in 4. On the same structures the error was 0.34 eV (15%) in HSE06-D3(BJ), 0.43 eV (19%) in rev-vdW-DF2, 0.49 eV (21%) in RPBE. Of 8 differences over 0.3 eV between those cases, r²SCAN+rVV10 had the right sign in 8, and was off by 0.63 eV (39%) on average. Most of the references rest on desorption peaks with an assumed prefactor, and are uncertain by about 15%. The largest misses, on diamond, are each for one mechanism. RPBE has no dispersion term, so can put a state that dispersion binds, as it does a large adsorbed molecule, far too high. The methods' agreement is therefore also counted without it. A value “on a cluster” is a hybrid's on the slab, corrected to the named method on a cluster that is cut from it, and so isn't independent of that hybrid's."}, {"for": ["none"], "about": "Plane-wave PAW DFT on slabs in the DFT code, with no zero-point terms. A learned potential proposed the structures, r²SCAN+rVV10 converged them, and any other method is a single point on those. This sort of step missed our check against measurements. Against 6 measured barriers to the desorption of H₂ from Si, Ge and diamond, and of HCl and HBr from Ge, with zero-point terms added and the lowest of our mechanisms for each, r²SCAN+rVV10 was off by 0.33 eV on average (15% of their mean size), and too high in 4. On the same structures the error was 0.34 eV (15%) in HSE06-D3(BJ), 0.43 eV (19%) in rev-vdW-DF2, 0.49 eV (21%) in RPBE. Of 8 differences over 0.3 eV between those cases, r²SCAN+rVV10 had the right sign in 8, and was off by 0.63 eV (39%) on average. Most of the references rest on desorption peaks with an assumed prefactor, and are uncertain by about 15%. The largest misses, on diamond, are each for one mechanism. RPBE has no dispersion term, so can put a state that dispersion binds, as it does a large adsorbed molecule, far too high. The methods' agreement is therefore also counted without it."}], "members": [{"member": "H", "r²SCAN+rVV10": 2.01, "HSE06-D3(BJ)": 2.18, "rev-vdW-DF2": 1.76, "RPBE": 1.93, "ωB97M-V on a cluster": 2.69}, {"member": "none", "r²SCAN+rVV10": 1.8, "HSE06-D3(BJ)": 1.91, "rev-vdW-DF2": 1.58, "RPBE": 1.76}], "agreement": {"margin": 0.03, "all methods but RPBE and ωB97M-V on a cluster": {"on_each_member's_sign": {"agree": 2, "disagree": 0}, "on_each_pair's_order": {"agree": 1, "disagree": 0}}, "all methods": {"on_each_member's_sign": {"agree": 2, "disagree": 0}, "on_each_pair's_order": {"agree": 1, "disagree": 0}}, "HSE06-D3(BJ) against r²SCAN+rVV10": {"on_each_member's_sign": {"agree": 2, "disagree": 0}, "on_each_pair's_order": {"agree": 1, "disagree": 0}, "mean_difference": 0.14, "mean_absolute_difference_as_percent_of_the_mean_size": 7.3, "mean_absolute_difference_in_changes_between_members_as_percent_of_their_mean_size": 28.6}, "rev-vdW-DF2 against r²SCAN+rVV10": {"on_each_member's_sign": {"agree": 2, "disagree": 0}, "on_each_pair's_order": {"agree": 1, "disagree": 0}, "mean_difference": -0.235, "mean_absolute_difference_as_percent_of_the_mean_size": 12.3, "mean_absolute_difference_in_changes_between_members_as_percent_of_their_mean_size": 14.3}, "RPBE against r²SCAN+rVV10": {"on_each_member's_sign": {"agree": 2, "disagree": 0}, "on_each_pair's_order": {"agree": 1, "disagree": 0}, "mean_difference": -0.06, "mean_absolute_difference_as_percent_of_the_mean_size": 3.1, "mean_absolute_difference_in_changes_between_members_as_percent_of_their_mean_size": 19.0}}}, {"quantity": "the reaction energy, in eV", "methods_and_checks": [{"for": ["H"], "about": "Plane-wave PAW DFT on slabs in the DFT code, with no zero-point terms. A learned potential proposed the structures, r²SCAN+rVV10 converged them, and any other method is a single point on those. This sort of step missed our check against measurements. Against 6 measured barriers to the desorption of H₂ from Si, Ge and diamond, and of HCl and HBr from Ge, with zero-point terms added and the lowest of our mechanisms for each, r²SCAN+rVV10 was off by 0.33 eV on average (15% of their mean size), and too high in 4. On the same structures the error was 0.34 eV (15%) in HSE06-D3(BJ), 0.43 eV (19%) in rev-vdW-DF2, 0.49 eV (21%) in RPBE. Of 8 differences over 0.3 eV between those cases, r²SCAN+rVV10 had the right sign in 8, and was off by 0.63 eV (39%) on average. Most of the references rest on desorption peaks with an assumed prefactor, and are uncertain by about 15%. The largest misses, on diamond, are each for one mechanism. RPBE has no dispersion term, so can put a state that dispersion binds, as it does a large adsorbed molecule, far too high. The methods' agreement is therefore also counted without it. A value “on a cluster” is a hybrid's on the slab, corrected to the named method on a cluster that is cut from it, and so isn't independent of that hybrid's."}, {"for": ["none"], "about": "Plane-wave PAW DFT on slabs in the DFT code, with no zero-point terms. A learned potential proposed the structures, r²SCAN+rVV10 converged them, and any other method is a single point on those. This sort of step missed our check against measurements. Against 6 measured barriers to the desorption of H₂ from Si, Ge and diamond, and of HCl and HBr from Ge, with zero-point terms added and the lowest of our mechanisms for each, r²SCAN+rVV10 was off by 0.33 eV on average (15% of their mean size), and too high in 4. On the same structures the error was 0.34 eV (15%) in HSE06-D3(BJ), 0.43 eV (19%) in rev-vdW-DF2, 0.49 eV (21%) in RPBE. Of 8 differences over 0.3 eV between those cases, r²SCAN+rVV10 had the right sign in 8, and was off by 0.63 eV (39%) on average. Most of the references rest on desorption peaks with an assumed prefactor, and are uncertain by about 15%. The largest misses, on diamond, are each for one mechanism. RPBE has no dispersion term, so can put a state that dispersion binds, as it does a large adsorbed molecule, far too high. The methods' agreement is therefore also counted without it."}], "members": [{"member": "H", "r²SCAN+rVV10": 0.99, "HSE06-D3(BJ)": 1.07, "rev-vdW-DF2": 0.83, "RPBE": 0.52}, {"member": "none", "r²SCAN+rVV10": 0.17, "HSE06-D3(BJ)": 0.11, "rev-vdW-DF2": -0.14, "RPBE": -0.46}], "agreement": {"margin": 0.03, "all methods but RPBE": {"on_each_member's_sign": {"agree": 1, "disagree": 1}, "on_each_pair's_order": {"agree": 1, "disagree": 0}}, "all methods": {"on_each_member's_sign": {"agree": 1, "disagree": 1}, "on_each_pair's_order": {"agree": 1, "disagree": 0}}, "HSE06-D3(BJ) against r²SCAN+rVV10": {"on_each_member's_sign": {"agree": 2, "disagree": 0}, "on_each_pair's_order": {"agree": 1, "disagree": 0}, "mean_difference": 0.01, "mean_absolute_difference_as_percent_of_the_mean_size": 12.1, "mean_absolute_difference_in_changes_between_members_as_percent_of_their_mean_size": 17.1}, "rev-vdW-DF2 against r²SCAN+rVV10": {"on_each_member's_sign": {"agree": 1, "disagree": 1}, "on_each_pair's_order": {"agree": 1, "disagree": 0}, "mean_difference": -0.235, "mean_absolute_difference_as_percent_of_the_mean_size": 40.5, "mean_absolute_difference_in_changes_between_members_as_percent_of_their_mean_size": 18.3}, "RPBE against r²SCAN+rVV10": {"on_each_member's_sign": {"agree": 1, "disagree": 1}, "on_each_pair's_order": {"agree": 1, "disagree": 0}, "mean_difference": -0.55, "mean_absolute_difference_as_percent_of_the_mean_size": 94.8, "mean_absolute_difference_in_changes_between_members_as_percent_of_their_mean_size": 19.5}}}]}